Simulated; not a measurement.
{"formula": "C4H18Cl4CoN8O4", "space_group": "P2_1/c", "property": "relaxed structure and formation energy", "method": {"name": "r²SCAN+rVV10", "program": "dft", "known_error": "On molecular and organic crystals with hydrogen in our tests, none with a Hubbard U, it put 14 formation energies 0.1 eV per atom below their measured enthalpies, and made volumes 5% too small, on average. Its competing phases and elements may have used any of our builds. Put on one zero, their energies agreed within 0.13 meV per atom in nine of ten, but about one magnetic run in fifty ended in another state."}, "notes": ["The hull is built from a list of measured and predicted phases of these elements, in the same method. Most of those were relaxed by a learned potential and then loosely by DFT, which in a few left the potential's cell as it was.", "In our tests the cohesive energies of 22 transition metals missed by 0.4 eV per atom on average, and a compound carries its elements' errors in proportion.", "The formation energy leaves out zero-point energy, which matters with so much hydrogen, and in our tests those of compounds rich in N–H bonds lay 0.06 to 0.19 eV per atom below their measured enthalpies.", "The cohesive energy is relative to free atoms, and not to free molecules.", "An organic compound can lie far above the hull and still keep, since its bonds change only over high barriers.", "The groups are judged by their atoms' distances, and leave out bonds to metals.", "A label such as C1 counts that element's sites, in the structure's order.", "Our list of phases has no other structure of this formula, so none was compared.", "Its gap is called direct or indirect in the zone of the magnetic cell, which is twice as large as the crystal's primitive cell and folds its bands.", "Without a U, the gap in r²SCAN+rVV10 of a compound with moments on an open d shell can be several times too narrow.", "r²SCAN+rVV10 can choose the wrong magnetic order, or give one to a crystal that really has none."], "values": {"formation_energy_eV_per_atom": -0.665, "energy_above_hull_meV_per_atom": 44, "cohesive_energy_eV_per_atom": 4.07, "band_gap_eV": 1.82, "gap_is_direct": true, "least_direct_gap_eV": 1.82, "density_g_per_cm3": 1.91, "volume_Å3_per_atom": 9.9, "magnetic_order": "antiferromagnetic", "kind_of_order_is_decided_in_this_method": true, "net_moment_μB_per_formula_unit": 0.0, "covalent_groups_of_non_metals_per_formula_unit": {"C2H7N4O": 2, "H2O": 2}, "dimensions_of_bonding": 0, "is_polar": false, "nearest_neighbours_Å": {"O–H": 0.98, "N–H": 1.01, "C–O": 1.24, "C–N": 1.32, "Co–O": 2.07, "H–Cl": 2.16}, "neighbours": {"Co": "2 O at 2.07 Å (180° apart) and 4 Cl (2 at 2.43 and 2 at 2.47 Å) [CoO₂Cl₄ octahedron, angles 84 to 96°]", "C1": "1 O at 1.24 Å and 2 N at 1.33 and 1.39 Å", "C2": "3 N (2 at 1.32 and 1 at 1.36 Å)", "O1": "2 H at 0.98 and 1.00 Å (103° apart) and 1 Co at 2.07 Å", "O2": "1 C at 1.24 Å", "N1, N3 and N4": "2 H at 1.01 to 1.02 Å (119 to 122° apart) and 1 C at 1.32 to 1.33 Å", "N2": "1 H at 1.02 Å and 2 C at 1.36 and 1.39 Å (C–N–C 126°)", "H1, H3, H4, H6 and H8": "1 N at 1.01 to 1.02 Å, facing 1 Cl at 2.26 to 2.43 Å (N–H···Cl 136 to 168°)", "H2 and H7": "1 N at 1.01 to 1.02 Å, facing 1 O at 1.88 to 1.93 Å (N–H···O 127 to 170°)", "H5": "1 O at 1.00 Å, facing 1 O at 1.62 Å (O–H···O 170°)", "H9": "1 O at 0.98 Å, facing 1 Cl at 2.16 Å (O–H···Cl 154°)", "Cl1 and Cl2": "1 H at 2.16 to 2.35 Å (bonded to another atom) and 1 Co at 2.43 to 2.47 Å"}, "lowest_mixture_of_other_formulas": [{"formula": "NH4Cl", "space_group": "P-43m", "share_of_atoms": 0.615, "formation_energy_eV_per_atom": -0.706, "structure_is_from": "the Materials Project"}, {"formula": "CoCO3", "space_group": "R-3c", "share_of_atoms": 0.128, "formation_energy_eV_per_atom": -1.426, "structure_is_from": "the Materials Project"}, {"formula": "N2", "space_group": "P4_2/mnm", "share_of_atoms": 0.09, "formation_energy_eV_per_atom": -0.047, "structure_is_from": "the Materials Project"}, {"formula": "C", "share_of_atoms": 0.067}, {"formula": "NH4HCO3", "space_group": "Pccn", "share_of_atoms": 0.064, "formation_energy_eV_per_atom": -0.965, "structure_is_from": "the Materials Project"}, {"formula": "NH4CH2O2N", "space_group": "Ibam", "share_of_atoms": 0.035, "formation_energy_eV_per_atom": -0.731, "structure_is_from": "the Materials Project"}], "energy_above_that_mixture_meV_per_atom": 44}, "measured": ["Measured at an unlisted temperature: a = 6.349 Å, b = 11.339 Å, c = 11.845 Å and β = 108.35° (Bremner and Harrison, Acta Crystallographica E, 2003; COD 2202948). The relaxed volume is 4.6% smaller. In the measured cell, the relaxed fractional coordinates put every atom but H within 0.07 Å of its measured place, and every H within 0.24 Å. A measured place of H is often rough, above all where it was found with X-rays, which hardly see H and put it too near the atom that it is bonded to.", "Measured: volume 10.38 Å³/atom (293 K, diffraction)."], "structure": {"cell": {"a": 6.23, "b": 11.231, "c": 11.663, "beta": 108.93}, "sites": [["Co", "2a", 0, 0, 0], ["C", "4e", 0.2227, 0.1262, 0.6507], ["C", "4e", 0.2453, 0.5897, 0.1258], ["O", "4e", 0.2072, 0.132, 0.9687], ["O", "4e", 0.2548, 0.1515, 0.5536], ["N", "4e", 0.2008, 0.2057, 0.7304], ["N", "4e", 0.2037, 0.0087, 0.683], ["N", "4e", 0.2327, 0.6938, 0.1764], ["N", "4e", 0.2924, 0.5817, 0.0236], ["H", "4e", 0.1447, 0.5062, 0.2537], ["H", "4e", 0.1835, 0.1801, 0.8108], ["H", "4e", 0.2081, 0.2058, 0.2131], ["H", "4e", 0.2272, 0.6961, 0.2626], ["H", "4e", 0.2123, 0.2132, 1.0045], ["H", "4e", 0.2615, 0.7298, 0.6375], ["H", "4e", 0.2891, 0.5006, 0.9852], ["H", "4e", 0.3198, 0.6574, 0.9831], ["H", "4e", 0.3664, 0.1071, 0.9963], ["Cl", "4e", 0.2214, 0.5037, 0.7139], ["Cl", "4e", 0.2723, 0.6374, 0.4545]], "relaxed_in": "r²SCAN+rVV10", "before_relaxation": {"source": "a measured one from the Crystallography Open Database", "space_group": "P2_1/c", "cell": {"a": 6.349, "b": 11.339, "c": 11.845, "beta": 108.35}, "sites": [["Co", "2a", 0, 0, 0], ["C", "4e", 0.2272, 0.1242, 0.6523], ["C", "4e", 0.252, 0.5896, 0.1283], ["O", "4e", 0.2085, 0.1328, 0.9717], ["O", "4e", 0.2586, 0.1488, 0.5578], ["N", "4e", 0.2017, 0.2023, 0.7298], ["N", "4e", 0.2139, 0.0075, 0.686], ["N", "4e", 0.2437, 0.6922, 0.1789], ["N", "4e", 0.292, 0.5817, 0.0269], ["H", "4e", 0.1782, 0.5041, 0.2494], ["H", "4e", 0.1802, 0.1789, 0.7944], ["H", "4e", 0.2066, 0.2236, 0.2157], ["H", "4e", 0.2171, 0.6951, 0.2457], ["H", "4e", 0.2261, 0.2011, 0.9996], ["H", "4e", 0.2649, 0.7437, 0.6452], ["H", "4e", 0.2965, 0.5137, 0.9956], ["H", "4e", 0.3138, 0.6445, 0.9914], ["H", "4e", 0.3427, 0.1055, 0.9975], ["Cl", "4e", 0.2104, 0.5044, 0.7108], ["Cl", "4e", 0.2703, 0.6385, 0.4547]]}}, "notes_on_the_results": {"notes": ["DFT reaches this structure both by itself and after a learned potential has taken the relaxation's first steps. No distortion of lower symmetry was looked for, except any that an order of spins or orbitals brings, so the crystal may be unstable against one.", "Through its 2 O and 4 Cl, Co shares no corner. Through its 1 O and 2 N, C1 shares a corner with 1 C (C–N–C 126°). Through its 3 N, C2 shares a corner with 1 C (C–N–C 126°).", "The strongest bonds, judged by their lengths, form separate C₂H₇ON₄ and CoO₂H₄Cl₄ groups, and the shortest contact between those is O–H at 1.62 Å. Between atoms other than H it is O–O at 2.61 Å.", "The formation energy is relative to ferromagnetic fcc Co (lower in r²SCAN+rVV10 than its usual form), graphite, O₂ molecules, N₂ molecules, H₂ molecules and Cl₂ molecules.", "The relaxed crystal is itself among the listed phases, one from the Materials Project, and the Materials Project or the COD lists a sample in its space group."]}, "run_times": {"relaxation_and_ground_state": ["The learned potential PET-OMat, first guess at the structure, which DFT may not use (78 atoms): 20 s on 4 vCPUs (AMD EPYC).", "r²SCAN+rVV10 single point, 12 runs: from 6 s (78 atoms, 12 k-points, light settings) to 44 s (156 atoms, 6 k-points, spin-polarised, light settings) on 16 vCPUs, summing to 4.6 min.", "r²SCAN+rVV10 relaxation, 5 runs (spin-polarised): from 46 s (78 atoms, 12 k-points, 9 steps) to 3.5 min (156 atoms, 36 k-points, 2 steps) on 16 vCPUs (Intel Xeon), summing to 9.0 min.", "r²SCAN+rVV10 single point with band energies, 2 runs (156 atoms, 36 k-points, spin-polarised): 3.2 min (bands at 20 k-points) and 3.9 min (bands at 48 k-points) on 16 vCPUs (Intel Xeon).", "Together these used 5.6 vCPU-hours."]}}